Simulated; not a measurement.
{"formula": "SrIn2O4", "space_group": "Fd-3m", "property": "infrared spectrum", "method": {"name": "r²SCAN, from the harmonic vibrations at Γ and the Born charges", "program": "dft", "known_error": "In our tests of r²SCAN on 200 measured infrared and Raman lines of 41 crystals, half of the frequencies were within 1.6% and nine in ten within 7%, soft ones worst, but no intensity was compared with a measurement."}, "notes": ["By symmetry, the optical modes are A1g + Eg + 3T2g, seen in Raman spectra alone; 4T1u, seen in infrared spectra alone; and 2A2u + 2Eu + T1g + 2T2u, seen in neither.", "Only a few kinds of bond are examined in naming a mode's motion, so it may also stretch others.", "The lines are at their harmonic, transverse frequencies. Stability away from Γ wasn't calculated. Intensities are areas, averaged over directions and for a mole of the formula as it's written. A relative one has the largest as 100, and is null where symmetry forbids the line. Only the main shares of the kinetic energy are given.", "The remaining notes are on the crystal's structure and ground state.", "The gap of an oxide of Zn, Cd, In or tetravalent Sn in r²SCAN is often half the real one."], "values": {"infrared_active_lines": 4, "strongest_line_cm-1": 338, "its_intensity_km_per_mol": 3142, "total_intensity_km_per_mol": 4077, "highest_polar_longitudinal_frequency_cm-1": 561, "lines": [{"frequency_cm-1": 98, "symmetry": "T2u", "relative_intensity": null, "raman_active": false, "kinetic_energy": "In 92%"}, {"frequency_cm-1": 122, "symmetry": "T1u", "relative_intensity": 0, "raman_active": false, "kinetic_energy": "Sr 51%, In 40%"}, {"frequency_cm-1": 143, "symmetry": "T2g", "relative_intensity": null, "raman_active": true, "kinetic_energy": "Sr 92%"}, {"frequency_cm-1": 158, "symmetry": "Eu", "relative_intensity": null, "raman_active": false, "kinetic_energy": "In 99%"}, {"frequency_cm-1": 235, "symmetry": "T1u", "relative_intensity": 7, "raman_active": false, "kinetic_energy": "In 76%, Sr 22%"}, {"frequency_cm-1": 242, "symmetry": "T1g", "relative_intensity": null, "raman_active": false, "kinetic_energy": "O 100%", "motion": "stretches In–O"}, {"frequency_cm-1": 277, "symmetry": "A2u", "relative_intensity": null, "raman_active": false, "kinetic_energy": "In 100%"}, {"frequency_cm-1": 299, "symmetry": "Eg", "relative_intensity": null, "raman_active": true, "kinetic_energy": "O 100%", "motion": "stretches In–O"}, {"frequency_cm-1": 324, "symmetry": "T2u", "relative_intensity": null, "raman_active": false, "kinetic_energy": "O 92%", "motion": "stretches In–O"}, {"frequency_cm-1": 338, "symmetry": "T1u", "relative_intensity": 100, "raman_active": false, "kinetic_energy": "O 80%, In 20%", "motion": "stretches In–O"}, {"frequency_cm-1": 414, "symmetry": "T2g", "relative_intensity": null, "raman_active": true, "kinetic_energy": "O 94%"}, {"frequency_cm-1": 439, "symmetry": "Eu", "relative_intensity": null, "raman_active": false, "kinetic_energy": "O 99%", "motion": "stretches In–O"}, {"frequency_cm-1": 468, "symmetry": "T1u", "relative_intensity": 22, "raman_active": false, "kinetic_energy": "O 92%", "motion": "stretches Sr–O and In–O"}, {"frequency_cm-1": 500, "symmetry": "T2g", "relative_intensity": null, "raman_active": true, "kinetic_energy": "O 99%", "motion": "stretches In–O"}, {"frequency_cm-1": 576, "symmetry": "A2u", "relative_intensity": null, "raman_active": false, "kinetic_energy": "O 100%", "motion": "stretches Sr–O and In–O"}, {"frequency_cm-1": 599, "symmetry": "A1g", "relative_intensity": null, "raman_active": true, "kinetic_energy": "O 100%", "motion": "stretches Sr–O and In–O"}]}, "structure": {"origin_choice": 2, "cell": {"a": 9.471}, "sites": [["Sr", "8a", 0.125, 0.125, 0.125], ["In", "16d", 0.5, 0.5, 0.5], ["O", "32e", 0.2681, 0.2681, 0.2681]], "relaxed_in": "r²SCAN", "starting_structure": "a calculated one from the Alexandria database"}, "ground_state": {"method": "r²SCAN", "program": "dft", "energy_above_hull_meV_per_atom": 60, "magnetic_order": "none"}, "notes_on_the_results": {"notes": ["The Born charges, as means over directions and each element's atoms, are 2.46 for Sr, 3.06 for In and −2.15 for O. A line's dipole needn't follow from the mean Born charges, since their principal values run from 2.56 to 4.07 for In. A flat surface's strongest phonon polariton, at which the permittivity is −1, lies at 533 cm⁻¹, and most of its motion is that of lines of higher frequency than the one at 338 cm⁻¹.", "The remaining notes are on the crystal's structure and ground state.", "The crystal lies 60 meV per atom above another structure of this formula, a measured one (COD 2002261) in space group Pnma."]}, "run_times": {"this_property": ["r²SCAN DFPT Γ-point phonons, permittivity and Born charges with their ground state (14 atoms, 4×4×4 k-mesh, further k-points of its own for the field's response): 34 s on 16 vCPUs (AMD EPYC)."]}}